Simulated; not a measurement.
{"formula": "CsPdNpTe3", "space_group": "P2_1/m", "property": "magnetic ground state among collinear orders", "method": {"name": "r²SCAN+rVV10", "program": "dft", "known_error": "On compounds of Ce, Yb and the actinides in our tests, it told rightly whether a magnet has a net moment or is an antiferromagnet in 29 of 41, and gave moments to 30 of 43 that have no magnetic order."}, "notes": ["The moments are spins alone, and a site's is that within a sphere whose radius is about 0.4 of its atom's shortest bond.", "A label such as Te1 counts that element's sites, in the structure's order.", "The values with spin–orbit coupling rest on a further run, with no atom moved and the spins started along c. All the others leave it out. A small change in an actinide's spin doesn't show that the coupling matters little.", "A partly filled 5f shell has several states in r²SCAN, and a calculation can end in one that is up to 0.1 eV per atom above the lowest, with another gap and another ranking of the magnetic orders. In our tests, r²SCAN's volumes for metals with moments on uranium, plutonium or americium ran from 6% too small to 15% too large.", "The moments on neptunium are the spins alone, without the orbital moment, which opposes the spin and is usually as large or larger. The real moments on neptunium, and their order, may be quite different, and in many such metals they vanish.", "DFT can miss strong correlation in the 5f bands of neptunium, so the real states at the Fermi level may be quite different.", "r²SCAN+rVV10 can give a metal moments that are too large, or that the real one lacks, and can choose the wrong order."], "caution": "Some of these results are doubtful; see the notes after them.", "structure": {"cell": {"a": 10.166, "b": 4.402, "c": 10.667, "beta": 114.11}, "sites": [["Cs", "2e", 0.2219, 0.25, 0.2554], ["Pd", "2e", 0.0883, 0.25, 0.5988], ["Np", "2e", 0.6884, 0.25, 0.1483], ["Te", "2e", 0.1112, 0.25, 0.8672], ["Te", "2e", 0.5212, 0.25, 0.8327], ["Te", "2e", 0.8053, 0.25, 0.4632]], "relaxed_in": "r²SCAN+rVV10", "starting_structure": "a calculated one from the Alexandria database"}, "values": {"magnetic_order": "antiferromagnetic", "kind_of_order_is_decided_in_this_method": true, "net_moment_μB_per_formula_unit": 0.0, "site_moments_μB": {"Pd": [0.09, -0.09], "Np": [3.53, -3.53], "Te1": [0.09, -0.09], "Te2": [0.15, -0.15], "Te3": [0.07, -0.07]}, "with_spin_orbit": {"sizes_of_spin_moments_μB": {"Np": 3.34}}, "without_it_on_the_same_k_points": {"sizes_of_spin_moments_μB": {"Np": 3.53}}, "list_of_orders": [{"order": "spins opposed in none of the Np–Np pairs at 4.39 Å, none at 4.50 Å, all at 7.94 Å and none at 8.44 Å", "energy_meV_per_magnetic_atom": -2.9}, {"order": "parallel spins", "energy_meV_per_magnetic_atom": 0}, {"order": "spins opposed in half of the Np–Np pairs at 4.39 Å, 1/4 at 4.50 Å, 1/4 at 7.94 Å and 1/4 at 8.44 Å", "energy_meV_per_magnetic_atom": 2.7}, {"order": "spins opposed in all of the Np–Np pairs at 4.39 Å, half at 4.50 Å, half at 7.94 Å and half at 8.44 Å", "energy_meV_per_magnetic_atom": 7.3}, {"order": "the ground state's order (spins opposed in none of the Np–Np pairs at 4.39 Å, none at 4.50 Å, all at 7.94 Å and all at 8.44 Å)", "energy_meV_per_magnetic_atom": 43}]}, "ground_state": {"method": "r²SCAN+rVV10", "program": "dft", "energy_above_hull_meV_per_atom": 80}, "notes_on_the_results": {"notes": ["By their coarse meshes of k-points, the list's energies can be several meV off.", "Spins are parallel out to 7.64 Å, and opposed in all of the Np–Np pairs at 7.90 Å and in all at 8.45 Å. The spins form (100) layers 3.5 to 5.8 Å apart, two up and two down.", "This is the lowest state found from ten collinear starts. The list's distances and energies, per Np, are from rougher runs with fewer k-points, on the structure relaxed from parallel spins. With the two compared states relaxed and with the full k-points, this state lies 9.5 meV per Np below parallel spins. The order that is lowest in the list ends 0.2 meV per Np above this one. The list leaves out further states, from +22 up.", "This order ends lower than in the list, after a relaxation that strains the crystal by up to 1.3% and shifts atoms by up to 0.06 Å."]}}